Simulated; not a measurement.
{"formula": "Rb2PbO2", "space_group": "P-1", "property": "spin–orbit splittings at the band edges", "method": {"name": "r²SCAN with spin–orbit coupling", "program": "dft", "known_error": "In our tests on 11 semiconductors with no atom heavier than tellurium, r²SCAN's split-off energies were typically 5% under the measured ones (in Carrier and Wei, arXiv:cond-mat/0403409), while its gaps are usually too narrow, and its spin splittings have had only one test against measurement (Sakano et al., arXiv:1205.3005)."}, "notes": ["The bands, and so the gap, were made self-consistent with spin–orbit coupling, with no atom moved.", "The crystal has an inversion, which with time reversal keeps every level twofold, so no band's spins are split.", "Coordinates of k are in the reciprocal axes of the conventional cell.", "The remaining notes are on the crystal's structure and ground state.", "The gap in r²SCAN+rVV10 is typically 20 to 30% too narrow, by our tests."], "caution": "The crystal's structure or ground state is in some doubt; see the notes after the results.", "values": {"r²SCAN_gap_without_the_coupling_eV": 2.18, "r²SCAN_gap_with_the_coupling_eV": 2.16, "valence_top_at": "zone-boundary point k = (0.5, 0.5, 0.5)", "conduction_bottom_at": "zone-boundary point k = (0.5, 0.5, 0.5)", "valence_spin_splitting_meV": 0, "valence_spin_splitting_coefficient_α_eV_Å": 0, "conduction_spin_splitting_meV": 0, "conduction_spin_splitting_coefficient_α_eV_Å": 0}, "structure": {"cell": {"a": 7.516, "b": 7.693, "c": 10.283, "alpha": 84.52, "beta": 70.19, "gamma": 60.93}, "sites": [["Rb", "2i", 0.0671, 0.4479, 0.1738], ["Rb", "2i", 0.0682, 0.9398, 0.183], ["Rb", "2i", 0.2415, 0.2605, 0.496], ["Rb", "2i", 0.3897, 0.5725, 0.8655], ["Pb", "2i", 0.3043, 0.7103, 0.4707], ["Pb", "2i", 0.4051, 0.057, 0.8688], ["O", "2i", 0.0703, 0.2127, 0.9773], ["O", "2i", 0.1985, 0.594, 0.3519], ["O", "2i", 0.3399, 0.4868, 0.6272], ["O", "2i", 0.4953, 0.8067, 0.0089]], "relaxed_in": "r²SCAN+rVV10", "starting_structure": "a calculated one from the Materials Project"}, "ground_state": {"method": "r²SCAN+rVV10", "program": "dft", "energy_above_hull_meV_per_atom": 0, "magnetic_order": "none"}, "notes_on_the_results": {"notes": ["Without the coupling, neither edge is a threefold level that lies clear of the other bands, so no split-off energy is given.", "The remaining notes are on the crystal's structure and ground state.", "Learned potentials relaxed some other structures of this formula and put them higher, and DFT didn't calculate them, so one may still be lower."]}, "run_times": {"this_property": ["r²SCAN single point (20 atoms, 18 k-points): 12 s on 4 vCPUs (AMD EPYC).", "r²SCAN single point (20 atoms, 90 k-points): 19 s on 16 vCPUs (AMD EPYC).", "r²SCAN single point with band energies, 3 runs (20 atoms, 18 k-points): from 10 s (bands at 30 k-points) to 17 s (bands at 91 k-points) on 16 vCPUs (AMD EPYC), summing to 39 s.", "r²SCAN+SOC single point with band energies (20 atoms, 18 k-points, with a search for the band edges over many further k-points): 21 s on 16 vCPUs (AMD EPYC).", "Together these used 22 vCPU-minutes."]}}